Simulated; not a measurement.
{"formula": "Ca2InVO6", "space_group": "P2_1/c", "property": "band gap under pressure", "method": {"name": "r²SCAN, from cells of slightly less and more volume with the shape and atoms relaxed, at 0 K", "program": "dft", "known_error": "In our tests of r²SCAN on nine mostly stiff crystals without moments, the gap's dE/d ln V was on average 1.0 eV from the measured one and its dE/dP 7 meV per GPa, though a soft crystal's error per GPa can be many times that."}, "notes": ["The remaining notes are on the crystal's structure and ground state.", "In our tests on thirteen oxides of pentavalent V, the gap in r²SCAN was from 13% narrower than the measured one to 30% wider, and more often wider."], "values": {"gap_slope_with_pressure_meV_per_GPa": 11.2, "gap_slope_with_log_volume_eV": -1.89, "least_direct_gap_slope_with_log_volume_eV": -1.31, "hydrostatic_bulk_modulus_GPa": 169}, "structure": {"cell": {"a": 5.404, "b": 5.593, "c": 9.45, "beta": 125.08}, "sites": [["Ca", "4e", 0.2346, 0.0553, 0.7485], ["In", "2a", 0, 0, 0], ["V", "2d", 0.5, 0, 0.5], ["O", "4e", 0.172, 0.1861, 0.4534], ["O", "4e", 0.2641, 0.7207, 0.446], ["O", "4e", 0.3634, 0.0323, 0.2677]], "relaxed_in": "r²SCAN", "starting_structure": "a guess, made by putting other elements into a known structure and scaling its cell"}, "ground_state": {"method": "r²SCAN", "program": "dft", "energy_above_hull_meV_per_atom": 89, "band_gap_eV": 2.3, "magnetic_order": "none"}, "notes_on_the_results": {"notes": ["With 2% less and more volume (steps of 0.02 in ln V), and the shape and atoms relaxed, the pressure changes by +3.53 and −3.24 GPa, which is a bulk modulus of 169 GPa. Each 1% of volume changes a by 0.35%, b by 0.29% and c by 0.37%, and the angles too.", "The r²SCAN gap changes by +37 meV when squeezed and by −39 meV when stretched, so dE/d ln V is −1.89 eV and dE/dP is 11.2 meV per GPa.", "The least direct gap changes by +26 meV when squeezed and by −26 meV when stretched, so its dE/d ln V is −1.31 eV and its dE/dP is 7.7 meV per GPa."]}, "run_times": {"this_property": ["r²SCAN relaxation in a fixed cell, 7 runs (20 atoms, 168 k-points): from 13 s (2 steps) to 24 s (4 steps) on 16 vCPUs (AMD EPYC), summing to 2.4 min.", "r²SCAN single point with band energies, 3 runs (20 atoms, 36 k-points): from 9 s (bands at 67 k-points) to 10 s (bands at 47 k-points) on 16 vCPUs (AMD EPYC), summing to 29 s.", "Together these used 46 vCPU-minutes."]}}